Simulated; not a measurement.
{"formula": "RbFe2PdCl8", "space_group": "C2/m", "property": "electric field gradients and quadrupole couplings", "method": {"name": "r²SCAN+U+rVV10 (U = 2.5 eV on Fe)", "program": "dft", "known_error": "In our tests on 74 crystals, none a known magnet or with a U, 83 quadrupole couplings lay typically 10% from the measured ones, but small ones can be far off, and in four salts with nearly degenerate d orbitals Fe's Mössbauer splittings were mostly 1.6 to 3 times too large."}, "notes": ["The gradients are for atoms at rest. Vzz is the tensor's principal value of largest size. A coupling is the size of eQVzz/h, for the isotope's tabulated quadrupole moment Q (Stone, IAEA, INDC(NDS)-0833, 2021). A site's number counts its element's sites in the structure's order.", "The gradients are those of the magnetic state, whose order, uneven filling of the orbitals or slight distortion can give a site a gradient or an asymmetry that the structure's symmetry forbids. Where it makes a site's atoms differ, the largest is given. An NQR line leaves out the hyperfine field of that order, which would split it.", "The remaining notes are on the crystal's structure and ground state.", "r²SCAN+U+rVV10 can choose the wrong magnetic order, or give one to a crystal that really has none."], "caution": "Some of these results are doubtful; see the notes after them.", "structure": {"cell": {"a": 12.635, "b": 6.676, "c": 8.298, "beta": 111.76}, "sites": [["Rb", "2a", 0, 0, 0], ["Fe", "4i", 0.1933, 0, 0.6621], ["Pd", "2d", 0, 0.5, 0.5], ["Cl", "4i", 0.1883, 0, 0.3957], ["Cl", "4i", 0.368, 0, 0.8532], ["Cl", "8j", 0.0967, 0.2551, 0.7197]], "relaxed_in": "r²SCAN+U+rVV10 (U = 2.5 eV on Fe)", "starting_structure": "a calculated one from the Alexandria database"}, "values": {"sites": {"Rb": {"Vzz_1e21_V_per_m2": -3.24, "asymmetry": 0.77, "isotope": "87Rb", "quadrupole_coupling_size_MHz": 10.5, "highest_NQR_line_MHz": 5.72}, "Fe": {"Vzz_1e21_V_per_m2": 4.07, "asymmetry": 0.78}, "Pd": {"Vzz_1e21_V_per_m2": null}, "Cl1": {"Vzz_1e21_V_per_m2": 9.58, "asymmetry": 0.05, "Vzz_axis": "along c (towards a neighbouring Fe)", "isotope": "35Cl", "quadrupole_coupling_size_MHz": 18.9, "highest_NQR_line_MHz": 9.46}, "Cl2": {"Vzz_1e21_V_per_m2": 9.81, "asymmetry": 0.16, "Vzz_axis": "towards a neighbouring Fe", "isotope": "35Cl", "quadrupole_coupling_size_MHz": 19.4, "highest_NQR_line_MHz": 9.73}, "Cl3": {"Vzz_1e21_V_per_m2": 12.6, "asymmetry": 0.81, "Vzz_axis": "at 33° to its shortest bond (to Fe)", "isotope": "35Cl", "quadrupole_coupling_size_MHz": 24.8, "highest_NQR_line_MHz": 13.7}}}, "ground_state": {"method": "r²SCAN+U+rVV10", "program": "dft", "energy_above_hull_meV_per_atom": 101, "magnetic_order": "antiferromagnetic"}, "notes_on_the_results": {"notes": ["In 10²¹ V/m², Vzz comes out as −15.4 (asymmetry 0.06) at Pd. That isn't given as a value, since it's what is left of large parts that cancel, on which our codes have disagreed.", "By Löwdin's projections, Cl1's p orbital along the axis of Vzz holds 1.76 electrons, and the two across it 1.91 each on average; Cl2's p orbital along the axis of Vzz holds 1.74 electrons, and the two across it 1.91 each on average; Cl3's p orbital along the axis of Vzz holds 1.71 electrons, and the two across it 1.90 each on average. These counts move charge from anions to cations, so they compare only between sites with like neighbours, and to about 0.03 electron. In our tests an imbalance of under 0.2 electron followed the gradient poorly.", "Where the asymmetry is near 1, Vzz's sign and axis say little.", "The remaining notes are on the crystal's structure and ground state.", "The crystal has moments on Pd, which has no U, and in our tests on such compounds the gap in r²SCAN+U+rVV10 was typically a third of HSE06's."]}, "run_times": {"this_property": ["r²SCAN+U+rVV10 single point with electric field gradients (24 atoms, 72 k-points, spin-polarised): 3.1 min on 16 vCPUs (Intel Xeon).", "r²SCAN+U+rVV10 single point (24 atoms, 72 k-points, spin-polarised): 3.4 min on 16 vCPUs (Intel Xeon).", "Together these used 1.8 vCPU-hours."]}}